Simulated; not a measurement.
{"subject": "Diffusion of one P adatom on Ni(100)", "series": ["Adatoms on Ni(100), in which the adatom changes", "P adatoms on metals' fcc (100) faces, in which the substrate's metal changes"], "substrate": "The cell has Ni₈₀ and one adatom, in 10.05 × 10.05 Å at 90°, and is 23.0 Å high. It was cut from the fcc crystal (a = 3.554 Å in RPBE), with close-packed rows along x, and its lowest 32 atoms are held. In RPBE the slab's moments of over 0.3 μB are all parallel. The clean slab was relaxed in each semilocal method, also from one random shake, which found nothing lower by over 0.02 eV. No other reconstruction was tried, whatever the real face does.", "method": {"RPBE": "Plane-wave PAW in the DFT code, with a cutoff of 420 eV (the middle of a smooth one), 3 × 3 k-points centred on Γ, Gaussian smearing of 0.15 eV extrapolated to zero, and a dipole correction. Spin is collinear, with a free moment. Each site and saddle is converged to 0.03 eV/Å on DFT's own forces, and each saddle's DFT curvature along its path is negative or nearly zero, unless a doubt says otherwise. Forces had an SCF tolerance of 1e-6 eV an atom, which is looser than the default. Each energy had the default, and the program's search for lower electronic states. In a magnetic slab that search keeps the order of the slab's moments.", "r²SCAN+rVV10": "Converged in the same way at its own lattice constant (-2.5%), with a cutoff of 510 eV. Its points began at RPBE's, and it had no search of its own for other sites or paths.", "search": "The learned potential PET-OMat-S v1.0.0, corrected to this case's 8 RPBE points, proposed the structures. From 5 unlike places it found 1 site and traced 1 path between sites. Exchange with the surface's atoms isn't covered. Every energy here is DFT's, but which sites a saddle joins, and the stability of each point in other directions, rest on that corrected potential.", "left_out": "The energies have no zero-point or thermal part, and no spin–orbit coupling. The cell is neutral, and the surface has no defects but those named."}, "known_errors": ["Against 87 measured barriers on flat faces, mostly of metals, r²SCAN+rVV10's median error is 26% (0.08 eV), more often too high than too low, which misses our mark of 20%. Between cases that share an adatom or a substrate and differ by over 0.1 eV, it has the right order in 169 of 186 pairs, with a mean error of 47% of the mean difference. The measurements have errors too, and those of different laboratories sometimes differ severalfold. On the 67 that all three have, the median errors are 25% in r²SCAN+rVV10, 26% in PBEsol and 19% in RPBE.", "Against 26 measured adsorption energies of metal atoms, nearly all on metals, r²SCAN+rVV10's median error is 26% (0.53 eV; always guessing the measured median gives 15%), and it binds too strongly in 21. That misses our mark of 10%.", "A harder search from other starts, begun on another potential, was made for 24 random cases of this sort. It changed none of 31 barriers by over 0.03 eV, and 2 more had a value in only one of the searches. Rearranged structures are only met by chance, and it met one over 0.1 eV below the usual search's lowest in 1 of those cases. In one its lowest site was 1.6 eV (20%) higher.", "In 15 random cases on flat metals, two more layers with a finer k-mesh and more vacuum changed barriers by a mean of 0.01 eV (2% of their mean size) and at most 0.03 eV, and adsorption energies by a mean of 0.04 eV (1% or less of their mean size) and at most 0.14 eV. In 1 case the larger cell gave no barrier. In one more the two cells' lowest sites were unlike structures, 2.8 eV apart.", "In 11 random cases on flat metals, a wider cell changed barriers by a mean of 0.01 eV (3% of their mean size) and at most 0.07 eV, and adsorption energies by a mean of 0.04 eV (1% of their mean size) and at most 0.11 eV. In one more the two cells' lowest sites were unlike structures, 1.1 eV apart."], "meanings": "An adsorption energy is from the clean slab and the free atom, and is negative where the atom binds. A barrier for hopping is the highest saddle on the lowest route that was found from the adatom's lowest site to a copy of it, less that site's energy. A structure counts as rearranged, and not as a site, if an atom of the slab has left its place, or if the adatom lies over 2 Å below where it would touch the slab from above (by covalent radii).", "energies_eV": {"barrier for hopping, in the easiest direction": {"RPBE": 1.245, "r²SCAN+rVV10": 1.304}, "adsorption energy": {"RPBE": -5.282, "r²SCAN+rVV10": -5.933}}, "rates_per_second": {"about": "At 25, 100, 250 and 400 °C, for crossing one copy of that saddle from the site that its barrier counts from, by transition-state theory with no tunnelling or recrossing. Every method takes RPBE's prefactors, which treat the adatom alone, on a held slab, as a quantum harmonic oscillator. The prefactors haven't been checked against measurements, and an error of 0.1 eV in a barrier changes a rate 49-fold at 25 °C and 5.6-fold at 400 °C.", "hopping, in the easiest direction": {"prefactor": "6.6e12, 6.5e12, 6.5e12, 6.4e12 (from vibrations of 8.1, 8.2 and 8.2 THz at the site, and 7.9 and 10.7 THz across the saddle)", "RPBE": "5.9e-9, 1.0e-4, 6.5e0, 3.1e3", "r²SCAN+rVV10": "6.0e-10, 1.6e-5, 1.8e0, 1.1e3"}}, "routes_in_RPBE": {"barrier for hopping, in the easiest direction": "Routes of this height span the whole plane. On the corrected potential one of them has 1 move, of 2.5 Å, and advances by (0.0, 2.5) Å."}, "sites_and_saddles_in_RPBE": {"lowest site": {"place": "a fourfold hollow", "nearest_neighbours_A": "4 Ni at 2.19", "height_over_the_clean_slab's_outermost_atom_A": 1.28, "most_displaced_atom_of_the_slab": "Ni, by 0.09 Å", "adatom's_Bader_charge_e": -0.24, "adatom's_Hirshfeld_moment_muB_along_the_top_layer's": 0.0, "change_in_the_work_function_eV": 0.12, "atoms_around_the_adatom_A": "P 0.00 0.00 0.00; Ni 1.29 1.29 -1.21; Ni -1.29 1.29 -1.21; Ni 1.29 -1.29 -1.21; Ni -1.29 -1.29 -1.21; Ni 0.00 0.00 -2.99; Ni 2.51 0.00 -2.99; Ni -2.51 0.00 -2.99; Ni 0.00 2.51 -2.99; Ni 0.00 -2.51 -2.99; Ni 3.78 -1.26 -1.30; Ni 1.26 3.78 -1.30; Ni 3.78 1.26 -1.30; Ni -1.26 3.78 -1.30; Ni -3.78 1.26 -1.30; Ni -1.26 -3.78 -1.30; Ni 1.26 -3.78 -1.30; Ni -3.78 -1.26 -1.30"}, "saddle of the hop": {"energy_over_the_lowest_site_eV": 1.245, "place": "a bridge", "nearest_neighbours_A": "2 Ni at 2.09", "height_over_the_clean_slab's_outermost_atom_A": 1.64, "most_displaced_atom_of_the_slab": "Ni, by 0.08 Å", "adatom's_Bader_charge_e": -0.12, "adatom's_Hirshfeld_moment_muB_along_the_top_layer's": -0.01, "change_in_the_work_function_eV": 0.13, "adatom's_rough_share_of_the_motion_along_the_path": 0.93, "atoms_around_the_adatom_A": "P 0.00 0.00 0.00; Ni 1.33 0.00 -1.61; Ni -1.33 0.00 -1.61; Ni 1.26 -2.50 -1.62; Ni 1.26 2.50 -1.62; Ni -1.26 2.50 -1.62; Ni -1.26 -2.50 -1.62; Ni 0.00 1.26 -3.37; Ni 0.00 -1.26 -3.37; Ni 3.78 0.00 -1.66; Ni -3.78 0.00 -1.66"}}, "clean_surface": {"work_function_eV": {"RPBE": 4.72, "r²SCAN+rVV10": 5.06}, "top_layer's_d_band_centre_from_the_Fermi_level_eV": {"RPBE": {"Ni": -1.35}}, "largest_Hirshfeld_moment_of_an_atom_muB": {"RPBE": 0.75, "r²SCAN+rVV10": 0.79}}, "free_atom": {"moment_muB": {"RPBE": 3.0, "r²SCAN+rVV10": 3.0}}, "run_times": ["r²SCAN+rVV10 relaxation of a bulk metal in the DFT code (1 atoms): 9 s on 8 vCPUs (AMD EPYC).", "r²SCAN+rVV10 relaxation of a clean slab (80 atoms): 512 s on 16 vCPUs (AMD EPYC).", "RPBE relaxation of a bulk metal in the DFT code (1 atoms): 8 s on 8 vCPUs (AMD EPYC).", "RPBE relaxation of a clean slab, 2 runs (80 atoms): 27 to 224 s each on 16 vCPUs (AMD EPYC).", "search for sites and paths on the learned potential PET-OMat-S v1.0.0 (81 atoms): 54 s on 8 vCPUs (AMD EPYC).", "RPBE single points that steer the search in the DFT code, 2 runs (81 atoms): 12 to 13 s each on one H100.", "search for sites and paths on the learned potential PET-OMat-S v1.0.0, corrected to the DFT points so far, 2 runs (81 atoms): 67 to 90 s each on 8 vCPUs (Intel Xeon).", "RPBE points that settle a minimum, and its search for lower states, in the DFT code (81 atoms): 31 s on one H100.", "RPBE points that settle a saddle, and its search for lower states, in the DFT code (81 atoms): 60 s on one H100.", "RPBE single point of a clean slab, with the search for lower states, in the DFT code (80 atoms): 217 s on 16 vCPUs (AMD EPYC).", "RPBE states of a free atom in the DFT code (1 atoms): 13 s on 8 vCPUs (AMD EPYC).", "RPBE single points for the adatom's vibrations in the DFT code, 2 runs (81 atoms): 26 to 29 s each on one H100.", "r²SCAN+rVV10 single point of a clean slab, with the search for lower states, in the DFT code (80 atoms): 424 s on 16 vCPUs (AMD EPYC).", "r²SCAN+rVV10 states of a free atom in the DFT code (1 atoms): 63 s on 8 vCPUs (AMD EPYC).", "r²SCAN+rVV10 points that settle a minimum, and its search for lower states, in the DFT code (81 atoms): 50 s on one H100.", "r²SCAN+rVV10 points that settle a saddle, and its search for lower states, in the DFT code (81 atoms): 63 s on one H100."]}